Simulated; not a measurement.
{"formula": "TlReOBr4", "space_group": "C2/m", "property": "plasma frequency and Fermi velocity", "method": {"name": "r²SCAN+rVV10", "program": "The DFT code and BoltzTraP2 26.3.1", "known_error": "In our tests on 28 metals, its plasma frequencies missed the measured ones by 13% in the median and were mostly too high, most of all in the magnets Fe and FeSn, at 1.7 and 2.6 times the measured."}, "notes": ["BoltzTraP2 interpolated the bands from 448 irreducible k-points. The sums over the Fermi surface are at 300 K, without spin–orbit coupling. The plasma frequency is Drude's, unscreened. All electrons are taken to have one mean free path λ, which isn't calculated. Correlations that make electrons heavier are left out.", "These are the figures of the magnetic order that is given, and can change much with that order.", "The remaining notes are on the crystal's structure and ground state.", "A non-collinear magnetic order, of which none was calculated, may be lower.", "Without a U, r²SCAN+rVV10 can turn an insulating oxide or halide with moments into a metal.", "The magnetic orders were compared without spin–orbit coupling, which is strong on Re, and can change which is lowest.", "r²SCAN+rVV10 can give a metal moments that are too large, or that the real one lacks, and can choose the wrong order."], "caution": "Some of these results are doubtful; see the notes after them.", "values": {"plasma_frequency_eV": 2.01, "rms_fermi_velocity_1e5_m_per_s": 7.62, "resistivity_times_mean_free_path_1e-16_ohm_m2": 92.9, "lowest_plasma_frequency_eV": 0.09, "highest_plasma_frequency_eV": 3.47, "resistivity_times_mean_free_path_along_best_axis_1e-16_ohm_m2": 31.0, "resistivity_times_mean_free_path_along_worst_axis_1e-16_ohm_m2": null}, "structure": {"cell": {"a": 13.034, "b": 3.751, "c": 7.758, "beta": 108.13}, "sites": [["Tl", "2a", 0, 0, 0], ["Re", "2d", 0, 0.5, 0.5], ["O", "2c", 0, 0, 0.5], ["Br", "4i", 0.3533, 0, 0.1988], ["Br", "4i", 0.3602, 0, 0.659]], "relaxed_in": "r²SCAN+rVV10", "starting_structure": "a calculated one, made by putting other elements into a structure from the Materials Project or the Crystallography Open Database and relaxing it with the learned potential PET-OMat"}, "ground_state": {"method": "r²SCAN+rVV10", "program": "dft", "energy_above_hull_meV_per_atom": 11, "magnetic_order": "antiferromagnetic"}, "notes_on_the_results": {"notes": ["The plasma frequency is 3.47 eV along b, 0.13 at 6° from [101] and 0.09 at 23° from c, with a root mean square of 2.01. On their own k-mesh, these sums have 0.068 states per eV and atom at the Fermi level.", "The resistivity times λ is 31.0 × 10⁻¹⁶ Ω m² along b, 22000 at 7° from [101] and 44000 at 23° from [10−1], with a harmonic mean of 92.9. A product of over 999 isn't given as a value, since it is only rough, and the k-mesh's noise can make it far too low.", "A plasma frequency under 0.2 eV may be mostly the k-mesh's noise.", "Its free electrons move almost only along one direction. Such a metal often opens a gap by a Peierls distortion, which needs a larger cell or less symmetry than the relaxation allows."]}, "run_times": {"this_property": ["r²SCAN+rVV10 single point with band energies, 5 runs (14 atoms, 300 k-points, spin-polarised): from 25 s (bands at 163 k-points) to 59 s (bands at 448 k-points) on 16 vCPUs, summing to 3.5 min.", "BoltzTraP2, band interpolation and Boltzmann transport, 3 runs (14 atoms, 8 bands): from 5 s (64 irreducible k-points) to 5 s (448 irreducible k-points) on 4 vCPUs (Intel Xeon), summing to 15 s.", "Together these used 57 vCPU-minutes."]}}